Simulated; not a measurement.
{"formula": "CuZn", "space_group": "Pm-3m", "property": "plasma frequency and Fermi velocity", "method": {"name": "r²SCAN", "program": "The DFT code and BoltzTraP2 26.3.1", "known_error": "In our tests on 28 metals, its plasma frequencies missed the measured ones by 13% in the median and were mostly too high, most of all in the magnets Fe and FeSn, at 1.7 and 2.6 times the measured."}, "notes": ["BoltzTraP2 interpolated the bands from 280 irreducible k-points. The sums over the Fermi surface are at 300 K, without spin–orbit coupling. The plasma frequency is Drude's, unscreened. All electrons are taken to have one mean free path λ, which isn't calculated. Correlations that make electrons heavier are left out."], "caution": "The crystal's structure or ground state is in some doubt; see the notes after the results.", "structure": {"cell": {"a": 2.919}, "sites": [["Cu", "1a", 0, 0, 0], ["Zn", "1b", 0.5, 0.5, 0.5]], "relaxed_in": "r²SCAN", "starting_structure": "a measured one from the Crystallography Open Database"}, "values": {"plasma_frequency_eV": 9.94, "rms_fermi_velocity_1e5_m_per_s": 14.2, "resistivity_times_mean_free_path_1e-16_ohm_m2": 7.09}, "ground_state": {"method": "r²SCAN", "program": "dft", "energy_above_hull_meV_per_atom": 2, "magnetic_order": "none"}, "notes_on_the_results": {"notes": ["The remaining notes are on the crystal's structure and ground state.", "Learned potentials relaxed some other structures of this formula and put them higher, and DFT didn't calculate them, so one may still be lower."]}, "run_times": {"this_property": ["r²SCAN single point with band energies, 3 runs (2 atoms, 2,048 k-points): from 2 s (bands at 110 k-points) to 6 s (bands at 320 k-points) on 4 vCPUs, summing to 10 s.", "BoltzTraP2, band interpolation and Boltzmann transport, 2 runs (2 atoms, 2 bands): 5 s (110 irreducible k-points) and 7 s (280 irreducible k-points) on 4 vCPUs (AMD EPYC).", "Together these used 88 vCPU-seconds."]}}